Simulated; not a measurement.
{"formula": "Ta2VSi6", "space_group": "C222", "property": "relaxed structure and formation energy", "method": {"name": "r²SCAN", "program": "dft", "known_error": "On alloys and other crystals with few anions or none in our tests, it missed measured formation enthalpies by 0.05 eV per atom and volumes by 1.5% on average. Its competing phases and elements may have used any of our builds. Put on one zero, their energies agreed within 0.13 meV per atom in nine of ten, but about one magnetic run in fifty ended in another state."}, "notes": ["A learned potential took the relaxation's first steps, and DFT finished it. No distortion of lower symmetry was looked for, except any that an order of spins or orbitals brings, so the crystal may be unstable against one.", "The values with spin–orbit coupling rest on a further run, with no atom moved. All the others leave it out.", "The hull is built from a list of measured and predicted phases of these elements, in the same method. Most of those were relaxed by a learned potential and then loosely by DFT, which in a few left the potential's cell as it was.", "In our tests the cohesive energies of 22 transition metals missed by 0.4 eV per atom on average, and a compound carries its elements' errors in proportion.", "The states at the Fermi level are averaged over about 0.1 eV.", "A label such as Si1 counts that element's sites, in the structure's order.", "The formation energy is relative to bcc Ta, bcc V and diamond Si.", "Our list of phases has no other structure of this formula, so none was compared."], "values": {"formation_energy_eV_per_atom": -0.442, "energy_above_hull_meV_per_atom": 20, "cohesive_energy_eV_per_atom": 5.84, "band_gap_eV": 0.0, "states_at_fermi_level_per_eV_per_atom": 0.39, "unenhanced_sommerfeld_coefficient_mJ_per_K2_per_mol_of_atoms": 0.91, "density_g_per_cm3": 7.75, "volume_Å3_per_atom": 13.84, "magnetic_order": "none", "formation_energy_with_spin_orbit_eV_per_atom": -0.439, "band_gap_with_spin_orbit_eV": 0.0, "states_at_fermi_level_with_spin_orbit_per_eV_per_atom": 0.38, "dimensions_of_bonding": 3, "is_polar": false, "nearest_neighbours_Å": {"Si–Si": 2.49, "V–Si": 2.51, "Ta–Si": 2.59}, "neighbours": {"Ta": "10 Si at 2.59 to 2.76 Å, 2 Ta at 3.16 Å and 2 V at 3.21 Å", "V": "10 Si (4 at 2.51, 4 at 2.68 and 2 at 2.81 Å) and 4 Ta at 3.21 Å", "Si1": "5 Si (2 at 2.49, 1 at 2.60 and 2 at 2.78 Å), 2 Ta at 2.59 Å and 3 V (2 at 2.68 and 1 at 2.81 Å)", "Si2": "5 Si at 2.49 to 2.84 Å, 1 V at 2.51 Å and 4 Ta at 2.61 to 2.76 Å"}, "lowest_mixture_of_other_formulas": [{"formula": "TaSi2", "space_group": "P6_422", "share_of_atoms": 0.667, "formation_energy_eV_per_atom": -0.46, "structure_is_from": "the Materials Project"}, {"formula": "VSi2", "space_group": "P6_222", "share_of_atoms": 0.333, "formation_energy_eV_per_atom": -0.464, "structure_is_from": "the Materials Project"}], "energy_above_that_mixture_meV_per_atom": 20}, "structure": {"cell": {"a": 4.679, "b": 8.21, "c": 6.485}, "sites": [["Ta", "4k", 0.25, 0.25, 0.664], ["V", "2a", 0, 0, 0], ["Si", "4g", 0, 0.3419, 0], ["Si", "8l", 0.2434, 0.423, 0.3265]], "relaxed_in": "r²SCAN", "before_relaxation": {"source": "a calculated one from the Alexandria database", "space_group": "C222", "cell": {"a": 4.708, "b": 8.255, "c": 6.532}, "sites": [["Ta", "4k", 0.25, 0.25, 0.6639], ["V", "2a", 0, 0, 0], ["Si", "4g", 0, 0.3411, 0], ["Si", "8l", 0.2444, 0.4225, 0.3263]]}}, "notes_on_the_results": {"notes": ["The relaxed crystal is itself among the listed phases, one from Alexandria.", "No lower state came from starting with parallel or opposed spins."]}, "run_times": {"relaxation_and_ground_state": ["The learned potential PET-OMat, first guess at the structure, which DFT may not use (9 atoms): 9 s on 4 vCPUs (AMD EPYC).", "r²SCAN single point, 8 runs (9 atoms): from 9 s (288 k-points, light settings) to 18 s (288 k-points, spin-polarised, light settings) on 4 vCPUs (AMD EPYC), summing to 1.9 min.", "r²SCAN single point, 4 runs (18 atoms, spin-polarised, light settings): from 13 s (144 k-points) to 18 s (192 k-points) on 16 vCPUs (AMD EPYC), summing to 64 s.", "r²SCAN relaxation, 2 runs (9 atoms): 7 s (320 k-points, 6 steps) and 13 s (756 k-points, 4 steps) on 16 vCPUs (AMD EPYC).", "r²SCAN single point with band energies (9 atoms, 400 k-points, bands at 301 k-points): 9 s on 16 vCPUs (AMD EPYC).", "r²SCAN single point with density of states (9 atoms, 180 k-points, 1,440-point k-mesh for the density of states): 7 s on 16 vCPUs (AMD EPYC).", "r²SCAN+SOC single point with density of states (9 atoms, 180 k-points, 1,440-point k-mesh for the density of states): 28 s on 16 vCPUs (AMD EPYC).", "Together these used 42 vCPU-minutes."]}}